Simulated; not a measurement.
{"formula": "SrScPO", "space_group": "Pmc2_1", "property": "band gap", "method": {"name": "HSE06, without phonons or spin–orbit coupling, but for the values that name the coupling", "program": "dft", "known_error": "In our tests on 150 semiconductors to which it gave 1 to 4 eV, HSE06 missed the measured gap by 0.3 eV on average, and was up to about 1 eV too narrow in ionic ones."}, "notes": ["Coordinates of k are in the reciprocal axes of the conventional cell."], "structure": {"cell": {"a": 4.506, "b": 6.892, "c": 6.12}, "sites": [["Sr", "2a", 0, 0.2145, 0], ["Sc", "2b", 0.5, 0.3797, 0.4102], ["P", "2a", 0, 0.231, 0.5066], ["O", "2b", 0.5, 0.3726, 0.0792]], "relaxed_in": "r²SCAN", "starting_structure": "a calculated one from the Open Quantum Materials Database"}, "values": {"band_gap_eV": 2.21, "gap_type": "indirect", "valence_top_at": "zone-boundary point k = (0.5, 0, 0)", "conduction_bottom_at": "zone-boundary point k = (0.5, 0.5, 0)", "least_direct_gap_eV": 2.27, "least_direct_gap_at": "zone-boundary point k = (0.5, 0, 0)", "band_gap_with_spin_orbit_eV": 2.21}, "ground_state": {"method": "r²SCAN", "program": "dft", "energy_above_hull_meV_per_atom": 105, "band_gap_eV": 1.7, "magnetic_order": "none"}, "notes_on_the_results": {"notes": ["Spin–orbit coupling doesn't change the gap in r²SCAN on this structure, and so is taken not to change HSE06's."]}, "run_times": {"this_property": ["HSE06 single point with band energies (8 atoms, 54 k-points, bands at 2 k-points): 13 s on 16 vCPUs (AMD EPYC).", "r²SCAN+SOC single point with band energies (8 atoms, 48 k-points, with a search for the band edges over many further k-points): 26 s on 16 vCPUs (AMD EPYC).", "Together these used 10 vCPU-minutes.", "Of these, the runs added for a study of the band edges with spin–orbit coupling (methods run: r²SCAN+SOC) used 6.9 vCPU-minutes.", "A calculation may also rest on runs that weren't added for it."]}}